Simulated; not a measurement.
{"formula": "Pd2PtSi", "space_group": "Fmmm", "property": "optical response and colour of a metal", "method": {"name": "r²SCAN", "program": "dft", "known_error": "In our tests on 21 metals, its reflectance near 633 nm missed the measured one by 4 percentage points in the median, but by 19 to 28 in copper, TiN and AuAl₂, and in an earlier test by 38 in VN."}, "notes": ["The spectrum is that of independent particles, without local fields or spin–orbit coupling. The free electrons' damping isn't calculated, but taken as 0.1 eV. The transitions between bands are smeared by 0.1 eV, and their lifetimes, which would smooth peaks and dips, are left out.", "A reflectance is a flat surface's at normal incidence, and the colour is that of its mirror reflection in daylight. They and ε are means over polarisations. The film is free-standing and has that mean ε, and the sunlight is AM1.5G. The sphere is far smaller than the wavelength, and a value for a range is a mean over photon energy.", "The lowest plasmon is taken as the first energy at which ε₁ rises through zero with an ε₂ under 2, or under 5 if that zero is sharp."], "values": {"unscreened_plasma_energy_of_free_electrons_eV": 2.93, "least_unscreened_plasma_energy_over_polarisations_eV": 2.69, "polarisation_of_plasmon_and_onset": "along b", "lowest_plasmon_eV": null, "interband_onset_eV": null, "reflectance_percent": {"450 nm": 53, "550 nm": 59, "633 nm": 61, "650 nm": 61}, "permittivity_at_633_nm": {"ε1": -1.7, "ε2": 30}, "interband_ε2": {"0.5 eV": 56, "0.75 eV": 49, "1 eV": 44, "1.25 eV": 34, "1.5 eV": 30, "2 eV": 28, "3 eV": 14, "5 eV": 7.5}, "plasmonic_quality_−ε1/ε2_at_633_nm": 0.06, "colour_CIELAB": {"L*": 81, "a*": -1, "b*": 5, "C*": 5}, "sunlight_absorbed_by_an_opaque_piece_percent": 41, "daylight_through_a_10_nm_film_percent": 18, "width_of_hyperbolic_range_eV": 0.0, "absorption_of_a_small_sphere_in_water_um2_per_um3": {"400 to 700 nm": 14, "700 to 1350 nm": 4.0}, "mean_interband_ε2_from_800_to_2500_nm": 42}, "structure": {"cell": {"a": 7.688, "b": 7.751, "c": 7.772}, "sites": [["Pd", "8f", 0.25, 0.25, 0.25], ["Pd", "8h", 0, 0.1803, 0], ["Pt", "8g", 0.3161, 0, 0], ["Si", "8i", 0, 0, 0.2525]], "relaxed_in": "r²SCAN", "starting_structure": "a calculated one from the Alexandria database"}, "ground_state": {"method": "r²SCAN", "program": "dft", "energy_above_hull_meV_per_atom": 78, "magnetic_order": "none"}, "notes_on_the_results": {"notes": ["The free electrons' plasma energy is 2.93 eV (2.9 along a, 3.2 along b and 2.7 along c). The plasmon is given for light polarised along b, where the crystal conducts best. That polarisation's ε₁ first rises through zero at 0.52 eV, but with an ε₂ of 66 that is too damped to count as a plasmon. That polarisation has no plasmon up to 24 eV.", "For light polarised along b, the ε₂ of the transitions between bands is already over 1 at 0.3 eV, the lowest energy that is looked at, so no onset is given.", "At 633 nm, depending on the polarisation, it reflects 59% along a, 62% along b and 62% along c, a contrast of 3 points.", "The absorption of a small sphere of it in water has no strong, clear peak between 0.5 and 5 eV, but rises to 63 μm² per μm³ by 5 eV. The sphere's plasmon needs ε₁ near −3.5 and a small ε₂.", "From 5.30 eV to 6.46 eV, ε₁ is negative for one polarisation and positive for another, and that is the widest of several such stretches. But to count as hyperbolic it has to be larger in size than ε₂ in both, and no such range is 0.05 eV wide. Within that stretch it comes nearest at 5.84 eV, where ε is 0.41 + 6.7i along a, 0.57 + 6.1i along b and −0.58 + 6.1i along c."]}, "run_times": {"this_property": ["r²SCAN single point with independent-particle optics (8 atoms, 8×8×8 k-mesh, 126 bands, k·p interpolation between the k-points): 2.1 min on 4 vCPUs (Intel Xeon)."]}}